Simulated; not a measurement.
{"formula": "Au6InGa", "space_group": "P4/mmm", "property": "Mössbauer parameters", "of": {"nucleus": "197Au"}, "method": {"name": "r²SCAN", "program": "dft", "known_error": "Those of linear gold(I) were 11 to 38% too small, and those of square-planar gold(III) up to 1.9 mm/s off, most of all where the measured one is near zero."}, "notes": ["Spin–orbit coupling is left out, which can move the gradients at and beside Au and In. In our tests it moved some heavy elements' by next to nothing, and Bi's in Bi₂Se₃ by over half."], "structure": {"cell": {"a": 4.186, "c": 8.12}, "sites": [["Au", "1a", 0, 0, 0], ["Au", "1b", 0, 0, 0.5], ["Au", "4i", 0, 0.5, 0.2578], ["In", "1c", 0.5, 0.5, 0], ["Ga", "1d", 0.5, 0.5, 0.5]], "relaxed_in": "r²SCAN", "starting_structure": "a calculated one from the Alexandria database"}, "values": {"sites": {"Au1": {"isomer_shift_mm_per_s": null, "quadrupole_splitting_mm_per_s": -0.77, "Vzz_1e21_V_per_m2": -7.26, "asymmetry": 0, "Vzz_axis": "along c"}, "Au2": {"isomer_shift_mm_per_s": null, "quadrupole_splitting_mm_per_s": -0.9, "Vzz_1e21_V_per_m2": -8.48, "asymmetry": 0, "Vzz_axis": "along c"}, "Au3": {"isomer_shift_mm_per_s": null, "quadrupole_splitting_mm_per_s": -1.0, "Vzz_1e21_V_per_m2": -9.44, "asymmetry": 0.04, "Vzz_axis": "at right angles to c"}}}, "ground_state": {"method": "r²SCAN", "program": "dft", "energy_above_hull_meV_per_atom": 66, "magnetic_order": "none"}, "notes_on_the_results": {"notes": ["The parameters are for atoms at rest. Velocities are for the γ ray of 77.3 keV. The splitting has the sign of eQVzz, for the ground level's tabulated quadrupole moment Q of +547 mb (Stone, IAEA, INDC(NDS)-0833, 2021). A site's number counts its element's sites in the structure's order.", "At Au1 the isomer shift comes out as 0.00 mm/s.", "At Au2 the isomer shift comes out as −0.31 mm/s.", "At Au3 the isomer shift comes out as +0.06 mm/s.", "By Löwdin's projections in the DFT code, Au1's d orbitals hold 9.72 electrons, and dxy + dx²−y² − (dxz + dyz)/2 − dz² is −0.04, with z along the axis of Vzz; Au2's d orbitals hold 9.71 electrons, and dxy + dx²−y² − (dxz + dyz)/2 − dz² is −0.02, with z along the axis of Vzz; Au3's d orbitals hold 9.71 electrons, and dxy + dx²−y² − (dxz + dyz)/2 − dz² is −0.04, with z along the axis of Vzz. These counts move charge from anions to cations, so they compare only between sites with like neighbours, and to about 0.03 electron. A positive imbalance makes Vzz more positive, but uneven p orbitals, which aren't counted, often outweigh it.", "The isomer shift is against a source in Pt, from the density at the nucleus by a straight line that is fitted to the measured shifts of 12 sites. It misses those by nearly a fifth of their range, so the shift isn't given as a value."]}, "run_times": {"this_property": ["r²SCAN single point with electric field gradients (8 atoms, 2,744 k-points): 29 s on 4 vCPUs (Intel Xeon).", "r²SCAN single point with electric field gradients on a coarser k-mesh as a check (8 atoms, 1,280 k-points): 22 s on 4 vCPUs (Intel Xeon).", "r²SCAN single point (8 atoms, 576 k-points): 28 s on 4 vCPUs (AMD EPYC).", "Together these used 5.3 vCPU-minutes."]}}